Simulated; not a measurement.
{"fragment": "TiH(NH)", "formula": "TiH2N", "face": "TiN(100)", "about": "Part of a network of reactions for the thermal atomic layer deposition of TiN on itself. The slab was cut from the crystal at rev-vdW-DF2's lattice (a = 4.230 Å), and is 6.4 Å thick, with its lowest 50% of atoms held and N and Ti outermost. In rev-vdW-DF2 it had the lowest surface energy of 6 endings with the film's own formula, of 6 low-index faces that aren't polar, each in its smallest cell. In rev-vdW-DF2's tests of this slab with Cl, CO and an adatom, a finer k-mesh than the energies' moved an energy of adsorption by up to 0.03 eV (1.4%), a wider cell (where the site was the same) by 0.010 eV (0.5%), and more held layers by 0.12 eV (6.2%), where the percentages are of those energies' mean size. Its low work function can bring the program's warning of density in the vacuum, but 7.5 Å more vacuum moved the energies of NH₃, NH₂ and Br by under 0.001 eV (0.1% of their binding). Vibrations are taken on a rigid slab, so by the reduced mass the stretch of a bond to one of its N, other than H's, can be a quarter or more too low.", "method": "Plane-wave PAW DFT. rev-vdW-DF2 made the structures and vibrations, from starts that learned potentials proposed, and r²SCAN+rVV10, optB88-vdW and RPBE are single points on those structures. optB88-vdW is close kin to rev-vdW-DF2, so their agreement shows little, and RPBE has no dispersion, so it binds large fragments too weakly. A star marks what is adsorbed. Each fragment is alone in its cell on a clean face, where a film that grows is crowded and rough. Energies are electronic, with no zero-point energy unless they say so. The slab is Ti48N48, with its lowest 48 atoms held, in a cell of 1.07 nm² by 22.5 Å, with a dipole correction. Its k-mesh is 2×2 shifted for structures and 3×3 for energies, which are extrapolated from a Gaussian smearing of 0.2 eV. Each energy had a search for lower electronic states. rev-vdW-DF2's also tested for a magnet, and the other methods have spin only where it found one. Free molecules and solids were relaxed in rev-vdW-DF2 too, in cells and meshes of their own, and each method has one cutoff for them and the slab. Atoms count as bonded within 1.22 times the sum of their covalent radii plus 0.1 Å, and hollows of different stacking aren't told apart. Wavenumbers are with the slab held still, so by the reduced mass the stretch of a bond to one of its atoms is too low, by up to about half where that atom is much the lighter.", "search": "The learned potential PET-MAD relaxed 40 starts, which were made by docking it at random sites. It then tried 16 changes to the lowest. Another learned potential relaxed 96 more starts. DFT relaxed 2 of the proposed structures.", "known_errors": ["Against 9 binding energies of H, O and small molecules on Ru, Rh and Ir, derived from measurements, the mean absolute error was 0.33 eV (29% of the mean size) in rev-vdW-DF2, 0.49 (43%) in r²SCAN+rVV10, 0.33 (29%) in optB88-vdW and 0.29 (25%) in RPBE. In rev-vdW-DF2, all of them were too strong. RPBE's error is mostly that of NH₃ and two alkanes, which it binds too weakly or not at all. In rev-vdW-DF2, 7 differences between them of over 0.2 eV (0.61 on average) were 25% off, and 100% had the right sign. So rev-vdW-DF2 missed our pass mark (0.2 eV and 25%, with differences under 50% off and 85% right in sign). Trends between faces are barely tested. No measured case had a halogen, a precursor or a large ligand, or was on Mo or a compound.", "In all 26 whole reactions that were checked against tabulated enthalpies (of metal halides, carbonyls and RuO₄), all four methods put the way from the gaseous precursor to the film too far uphill, by a mean 1.6 to 1.9 eV a molecule (47% to 57% of the mean size). Their spread doesn't show this error, and how it's shared among the steps is unknown.", "A random 75 early fragments were searched again, about three times as hard and from another seed. In rev-vdW-DF2 that found a state over 0.1 eV lower (3% of a mean formation energy) in 6 of them, by at most 0.8 eV. The larger ones among them had had about 50 to 65 starts on PET-MAD, where later ones have 112."], "formation_energy_eV": {"reaction": "Ti(solid) + NH3(g) → TiH(NH)* + 0.5 H2(g)", "rev-vdW-DF2": -0.25, "r²SCAN+rVV10": -0.42, "optB88-vdW": -0.45, "RPBE": 0.4, "range": "0.85 eV, 224% of their mean size (0.20 eV without RPBE)", "signs": "differ, but only by RPBE's"}, "in_rev-vdW-DF2": {"bonded": "Ti to 1 N and 4 Ti; H to 1 Ti; N to 1 Ti", "bonds_to_the_slab_Å": {"Ti1–N(s)": [1.88], "Ti1–Ti(s)": [2.82, 2.91, 2.95, 2.97], "H2–Ti(s)": [1.96], "N3–Ti(s)": [2.08]}, "own_bonds_Å": {"Ti1–H2": 1.93, "Ti1–N3": 1.84, "N3–H4": 1.02}, "bader_charge_e": -0.32, "bader_charges_e": {"Ti1": 1.31, "H2": -0.62, "N3": -1.36, "H4": 0.35}, "work_function_eV": {"clean": 3.17, "with_it": 3.44}, "d_band_centre_of_the_bonded_atoms_when_clean_eV": 0.79, "largest_move_of_a_slab_atom_Å": 0.25, "wavenumbers_cm-1": "63 138 172 310 383 434 557 579 708 982 1217 3423", "poses_and_their_eV_above_it_on_the_structures_mesh": [["Ti to 1 N and 4 Ti; H to 1 Ti; N to 1 Ti", 0.0], ["Ti to 1 N and 4 Ti; H to 1 Ti; N to 1 Ti", 0.14]], "structure_Å": "Ti1 0.00 0.00 1.86; H2 -1.89 -0.39 1.90; N3 1.79 0.34 2.13; H4 2.62 0.48 2.71; Ti(s) -2.16 -0.44 -0.03; Ti(s) 0.45 -2.18 -0.10; Ti(s) -0.41 2.17 -0.10; Ti(s) 2.15 0.42 0.09; N(s) 0.01 -0.01 -0.02"}, "run_times": ["a search for a fragment's poses with the learned potential PET-MAD (100 atoms): 133 s on 16 vCPUs (AMD EPYC).", "relaxations with a learned potential, and not DFT (100 atoms): 16 s on one shared H100.", "rev-vdW-DF2 relaxation of a slab, 3 runs (96 to 100 atoms): 72 to 373 s each on 16 vCPUs (Intel Xeon).", "rev-vdW-DF2 single point on a slab, with a search for lower electronic states, 3 runs (96 to 100 atoms): 50 to 1,206 s each on 16 vCPUs (AMD EPYC, Intel Xeon).", "r²SCAN+rVV10 single point on a slab, with a search for lower electronic states, 2 runs (96 to 100 atoms): 131 to 289 s each on 16 vCPUs (AMD EPYC, Intel Xeon).", "optB88-vdW single point on a slab, with a search for lower electronic states, 2 runs (96 to 100 atoms): 55 to 105 s each on 16 vCPUs (AMD EPYC, Intel Xeon).", "RPBE single point on a slab, with a search for lower electronic states, 2 runs (96 to 100 atoms): 47 to 61 s each on 16 vCPUs (AMD EPYC, Intel Xeon).", "rev-vdW-DF2 force constants of an adsorbate by finite differences in the DFT code (100 atoms): 535 s on 16 vCPUs (Intel Xeon)."]}